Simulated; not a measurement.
{"material": "amorphous SiO₂/largely crystalline HfO₂ with an oxide layer of 75% Pm and 25% Ce", "family": "dipole layers between amorphous silica and largely crystalline hafnia", "design": {"dopant": "Ce", "codopant": "Pm", "share": 75}, "added_cations_1e14_per_cm2": {"Ce": 1.81, "Pm": 5.44}, "method": "Learned potentials made this structure. NEP89 quenched the two films, and PET-MAD relaxed them, and then, with every mass set to 25 u, melted the middle of the stack at 5000 K, held it at 3200 K for 4.5 ps, cooled it to 1400 K in 9 ps and then to 100 K, and relaxed it. r²SCAN in our DFT code at 500 eV (PAW, Γ point, dipole correction) then relaxed it for up to 12 steps, towards 0.12 eV/Å. Atoms tagged 0 stayed where the potentials put them, and those tagged 2 moved as one body. The undoped stacks' and crystalline oxides' values were calculated beforehand in our DFT code, with the same PAW files. A threshold shift is the vacuum step of a blank, which is the same stack with a layer of HfO₂, less this stack's. The learned potential is poor for open 4f shells, so it melted La in place of Pm, and only the DFT relaxation tells the two apart. There Pm is trivalent, with its 4f electrons held in the core, so their levels are left out of the gap.", "check_against_measurements": "This method missed its check: for six elements, differences between mean shifts were 0.32 V off, where 0.25 was allowed and predicting no change gives 0.44. That supports a large change's direction, and not its size. The other quantities are unchecked. No measured shift was compared for Ce. No measured shift was compared for Pm.", "limits": "There is no silicon channel, gate metal or fixed charge, and the layer was put at the interface by hand. The potentials have no explicit long-range electrostatics. PET-MAD's energies favour large dipoles more than r²SCAN's do, so it probably exaggerates differences between layers. The slab's free faces can set its gap. The melt's height is fixed by an assumed volume for each oxide, which the added thickness mostly repeats.", "note": "This is one small glass. Its step scatters from glass to glass by 0.6 to 1.2 V, depending on the layer, so only the mean of many is a prediction. A state's shares are as our DFT code divides it among the atoms, and another division would give other shares.", "caution": "Some of these results are doubtful; see the notes after them.", "zero_of_the_shifts": "The blank only adds HfO₂ to HfO₂, which should shift nothing, yet its vacuum step lies 0.26 ± 0.05 V from that of the stack with no layer, for an unknown cause. So the zero of these shifts is unsure by about that much, and those from the blank were mostly more negative than the measured ones.", "threshold_shift_of_all_cells_V": {"mean": -0.546, "standard_error": 0.064, "cells": 127, "mean_from_the_stack_with_no_layer": -0.279}, "r2SCAN": {"vacuum_step_hafnia_less_silica_eV": -1.332, "slab_gap_eV": 1.387, "highest_filled_state_shares": {"O": 0.95, "Si": 0.0, "Hf": 0.05, "Ce": 0.0, "Pm": 0.0}, "lowest_empty_state_shares": {"O": 0.04, "Si": 0.0, "Hf": 0.0, "Ce": 0.96, "Pm": 0.0}, "threshold_shift_V": -0.238, "largest_force_left_eV_per_angstrom": 0.078, "dopants": {"Ce": {"effective_coordination_number": 4.19, "oxygen_bond_angstrom": 2.172, "share_of_its_oxygens_on_Si": 0.78, "share_of_its_oxygens_on_Hf": 0.0}, "Pm": {"effective_coordination_number": 5.21, "oxygen_bond_angstrom": 2.392, "share_of_its_oxygens_on_Si": 0.61, "share_of_its_oxygens_on_Hf": 0.54}}, "Si_O_Si_bridges": 35, "oxygens_on_one_Si": 25, "O_O_bonds": 0}, "structure_from_the_learned_potentials": {"cell_angstrom": [10.5, 10.5, 29.0], "elements": "O Si Si O O Si Si O O Si O O O O O O Si Si O O O O O Si O O O O O Si O O Si Si Si O O O O O Si O Si O O Si O Si O O O O O O Si Si Si O Si O Si O O O O O Si Si Si O O O O O O O Hf O O Hf Hf O Hf O Hf O O Hf O O O Hf O O Hf O Hf O O Hf O O O O Hf O O O Hf Hf O O O Hf O Hf O Hf O O O Hf O Hf O Hf O O O Hf O O Hf O O Hf O Hf O O O Hf O O Ce O Pm Pm O Pm O Pm O Ce O O O O Pm O O O O Pm O", "tags": "011101101001001000001100111100000101100011010011010001100011010011011000122121121211212112122221111211222212211222212111211221121211122122112122111111111111111111111", "positions_angstrom": [[3.617, 1.126, 7.239], [1.769, 5.091, 11.29], [2.695, 3.964, 14.798], [0.813, 4.974, 17.779], [2.63, 7.328, 5.412], [9.226, 1.321, 14.57], [1.118, 8.156, 11.18], [6.095, 4.151, 5.65], [4.797, 9.602, 13.242], [1.507, 3.139, 6.035], [9.418, 0.23, 5.866], [4.829, 8.232, 11.083], [2.141, 4.634, 5.796], [0.182, 6.115, 5.858], [6.099, 2.99, 10.052], [10.441, 2.784, 5.703], [6.279, 2.517, 5.84], [1.749, 6.162, 6.188], [7.219, 9.412, 6.718], [8.988, 1.961, 7.789], [2.863, 1.564, 9.707], [7.798, 0.607, 14.362], [2.459, 2.173, 5.138], [8.832, 9.543, 6.819], [5.526, 0.421, 10.533], [1.684, 5.292, 14.494], [9.655, 1.651, 16.124], [0.944, 4.068, 12.188], [9.32, 8.074, 6.423], [2.61, 7.685, 8.508], [4.846, 8.746, 6.179], [6.202, 2.205, 7.439], [6.778, 5.261, 6.64], [6.889, 8.681, 16.58], [9.443, 6.507, 6.794], [7.959, 1.127, 10.111], [5.601, 9.486, 15.962], [1.699, 2.822, 7.63], [9.465, 6.393, 8.426], [7.808, 2.2, 5.388], [1.298, 6.729, 13.777], [10.176, 7.678, 10.68], [3.26, 8.761, 5.956], [0.916, 5.535, 10.006], [5.09, 1.649, 5.123], [9.194, 1.832, 6.164], [10.484, 1.174, 10.029], [5.556, 8.264, 12.596], [9.324, 9.931, 8.318], [8.924, 5.362, 10.938], [3.969, 6.852, 8.822], [2.619, 8.9, 7.434], [6.53, 4.688, 8.14], [1.769, 6.757, 12.134], [6.586, 1.586, 10.815], [3.077, 2.262, 8.266], [6.088, 8.315, 7.085], [6.265, 6.781, 6.595], [9.878, 6.177, 9.983], [10.493, 0.237, 14.289], [3.602, 1.123, 5.608], [6.41, 2.162, 12.328], [8.343, 5.433, 6.295], [1.749, 6.509, 7.796], [6.644, 8.128, 18.088], [2.065, 7.725, 14.781], [5.746, 3.326, 8.517], [9.232, 0.929, 9.072], [5.249, 7.3, 9.757], [5.972, 8.356, 8.718], [3.092, 10.142, 5.106], [4.138, 3.494, 8.366], [5.172, 2.652, 16.277], [0.18, 7.96, 21.871], [0.229, 9.711, 23.826], [7.146, 1.066, 18.155], [1.595, 9.71, 22.351], [7.202, 7.447, 15.554], [3.0, 10.311, 15.356], [6.844, 2.703, 22.369], [7.86, 8.108, 19.66], [5.432, 0.958, 21.881], [4.013, 8.576, 15.006], [1.699, 2.883, 20.151], [9.435, 4.454, 23.461], [6.778, 6.323, 20.218], [8.287, 9.707, 23.891], [6.985, 4.55, 19.324], [0.208, 7.277, 16.8], [7.955, 4.453, 22.083], [4.873, 7.166, 13.614], [6.843, 6.204, 22.369], [3.03, 9.708, 23.885], [8.289, 6.207, 23.891], [1.594, 2.709, 22.348], [6.705, 9.683, 20.295], [0.507, 8.447, 18.653], [1.707, 5.967, 20.246], [7.265, 5.251, 17.511], [6.847, 9.705, 22.365], [6.714, 4.876, 13.436], [2.407, 7.491, 18.291], [5.473, 2.703, 23.842], [5.428, 4.453, 21.883], [1.593, 6.21, 22.351], [2.71, 7.96, 22.067], [0.71, 10.176, 17.469], [7.958, 7.955, 22.078], [9.434, 7.956, 23.461], [0.496, 4.436, 19.724], [9.494, 7.034, 19.06], [5.429, 7.949, 21.882], [8.288, 2.703, 23.894], [9.436, 0.956, 23.46], [5.474, 6.202, 23.842], [8.987, 0.577, 17.784], [0.178, 4.458, 21.87], [1.446, 1.075, 19.208], [9.048, 4.42, 19.13], [1.898, 2.562, 14.766], [0.231, 2.709, 23.827], [3.957, 2.996, 17.708], [4.191, 1.456, 19.03], [4.177, 4.457, 23.463], [5.473, 9.706, 23.832], [9.36, 5.647, 17.291], [9.233, 9.517, 19.128], [2.712, 0.957, 22.065], [4.811, 4.584, 18.765], [4.177, 7.956, 23.463], [1.518, 9.7, 20.014], [4.062, 6.981, 16.268], [5.963, 0.992, 19.717], [2.708, 4.462, 22.067], [0.23, 6.207, 23.828], [2.064, 6.386, 16.668], [0.183, 0.963, 21.869], [4.178, 0.956, 23.462], [10.15, 1.708, 18.958], [6.737, 2.747, 20.235], [7.96, 0.956, 22.074], [1.419, 0.848, 15.826], [3.031, 2.708, 23.878], [3.031, 6.21, 23.882], [3.558, 10.465, 11.058], [10.235, 6.954, 13.649], [0.82, 1.649, 12.066], [3.964, 6.599, 19.834], [5.918, 6.048, 10.492], [5.4, 1.267, 14.318], [4.07, 4.017, 13.956], [9.091, 4.741, 13.197], [8.29, 9.52, 16.503], [5.333, 4.507, 11.928], [9.492, 2.458, 13.467], [9.07, 5.034, 15.508], [2.129, 8.326, 9.909], [1.344, 9.467, 12.024], [8.76, 8.728, 14.152], [3.049, 4.442, 16.365], [2.18, 1.897, 17.442], [3.246, 1.261, 12.513], [3.317, 4.799, 11.15], [5.873, 5.441, 15.551], [7.136, 8.354, 12.62]]}, "structure_after_r2SCAN": {"cell_angstrom": [10.5, 10.5, 29.0], "elements": "O Si Si O O Si Si O O Si O O O O O O Si Si O O O O O Si O O O O O Si O O Si Si Si O O O O O Si O Si O O Si O Si O O O O O O Si Si Si O Si O Si O O O O O Si Si Si O O O O O O O Hf O O Hf Hf O Hf O Hf O O Hf O O O Hf O O Hf O Hf O O Hf O O O O Hf O O O Hf Hf O O O Hf O Hf O Hf O O O Hf O Hf O Hf O O O Hf O O Hf O O Hf O Hf O O O Hf O O Ce O Pm Pm O Pm O Pm O Ce O O O O Pm O O O O Pm O", "tags": "011101101001001000001100111100000101100011010011010001100011010011011000122121121211212112122221111211222212211222212111211221121211122122112122111111111111111111111", "positions_angstrom": [[3.617, 1.126, 7.239], [1.713, 5.114, 11.226], [2.548, 4.006, 14.621], [0.636, 4.997, 17.536], [2.63, 7.328, 5.412], [9.14, 1.318, 14.332], [1.074, 8.201, 11.125], [6.095, 4.151, 5.65], [4.703, 9.613, 13.131], [1.507, 3.139, 6.035], [9.418, 0.23, 5.866], [4.78, 8.227, 11.031], [2.141, 4.634, 5.796], [0.182, 6.115, 5.858], [6.117, 2.972, 10.04], [10.441, 2.784, 5.703], [6.279, 2.517, 5.84], [1.749, 6.162, 6.188], [7.219, 9.412, 6.718], [8.988, 1.961, 7.789], [2.827, 1.596, 9.71], [7.722, 0.575, 14.164], [2.459, 2.173, 5.138], [8.832, 9.543, 6.819], [5.467, 0.393, 10.383], [1.532, 5.339, 14.376], [9.549, 1.66, 15.881], [0.892, 4.082, 12.119], [9.32, 8.074, 6.423], [2.61, 7.685, 8.508], [4.846, 8.746, 6.179], [6.202, 2.205, 7.439], [6.778, 5.261, 6.64], [6.873, 8.623, 16.334], [9.443, 6.507, 6.794], [7.938, 1.092, 10.113], [5.583, 9.433, 15.718], [1.699, 2.822, 7.63], [9.465, 6.393, 8.426], [7.808, 2.2, 5.388], [1.146, 6.768, 13.662], [10.134, 7.736, 10.624], [3.26, 8.761, 5.956], [0.854, 5.561, 9.962], [5.09, 1.649, 5.123], [9.194, 1.832, 6.164], [10.462, 1.193, 10.039], [5.511, 8.288, 12.519], [9.324, 9.931, 8.318], [8.864, 5.423, 10.926], [3.969, 6.852, 8.822], [2.619, 8.9, 7.434], [6.53, 4.688, 8.14], [1.697, 6.782, 12.06], [6.533, 1.521, 10.766], [3.077, 2.262, 8.266], [6.088, 8.315, 7.085], [6.265, 6.781, 6.595], [9.831, 6.217, 9.976], [10.405, 0.244, 14.042], [3.602, 1.123, 5.608], [6.248, 2.049, 12.284], [8.343, 5.433, 6.295], [1.749, 6.509, 7.796], [6.604, 8.097, 17.83], [1.931, 7.781, 14.629], [5.746, 3.326, 8.517], [9.223, 0.925, 9.073], [5.247, 7.291, 9.74], [5.972, 8.356, 8.718], [3.092, 10.142, 5.106], [4.138, 3.494, 8.366], [5.01, 2.63, 16.02], [-0.044, 7.971, 21.578], [0.005, 9.722, 23.533], [7.001, 1.043, 17.857], [1.37, 9.72, 22.058], [7.231, 7.366, 15.348], [2.957, 10.351, 15.241], [6.619, 2.714, 22.077], [7.733, 8.107, 19.448], [5.208, 0.969, 21.588], [3.888, 8.581, 14.877], [1.518, 2.9, 19.883], [9.211, 4.465, 23.169], [6.592, 6.321, 19.924], [8.063, 9.718, 23.598], [6.786, 4.561, 19.011], [0.073, 7.308, 16.595], [7.731, 4.464, 21.79], [4.86, 7.181, 13.543], [6.619, 6.215, 22.076], [2.806, 9.719, 23.593], [8.065, 6.218, 23.598], [1.37, 2.72, 22.056], [6.531, 9.681, 20.011], [0.351, 8.444, 18.44], [1.512, 5.946, 19.974], [7.052, 5.194, 17.172], [6.622, 9.716, 22.072], [6.674, 4.817, 13.322], [2.291, 7.49, 18.108], [5.249, 2.714, 23.549], [5.204, 4.463, 21.59], [1.369, 6.221, 22.058], [2.485, 7.971, 21.774], [0.59, 10.196, 17.245], [7.734, 7.966, 21.785], [9.209, 7.967, 23.168], [0.277, 4.424, 19.44], [9.365, 7.035, 18.867], [5.205, 7.96, 21.59], [8.064, 2.714, 23.602], [9.211, 0.967, 23.167], [5.25, 6.212, 23.549], [8.86, 0.584, 17.53], [-0.046, 4.469, 21.577], [1.283, 1.086, 18.965], [8.833, 4.446, 18.835], [1.774, 2.594, 14.541], [0.006, 2.72, 23.534], [3.81, 2.984, 17.461], [4.044, 1.424, 18.75], [3.952, 4.468, 23.171], [5.249, 9.716, 23.539], [9.176, 5.674, 17.021], [9.083, 9.524, 18.874], [2.488, 0.968, 21.772], [4.598, 4.598, 18.526], [3.953, 7.967, 23.171], [1.339, 9.715, 19.784], [3.945, 6.962, 16.083], [5.817, 0.984, 19.426], [2.484, 4.472, 21.774], [0.005, 6.218, 23.535], [1.919, 6.382, 16.501], [-0.041, 0.974, 21.576], [3.954, 0.967, 23.169], [9.987, 1.742, 18.7], [6.544, 2.76, 19.932], [7.736, 0.966, 21.782], [1.326, 0.861, 15.623], [2.807, 2.719, 23.585], [2.807, 6.221, 23.59], [3.507, 10.465, 11.004], [10.083, 6.956, 13.508], [0.813, 1.703, 12.019], [3.754, 6.506, 19.628], [5.88, 6.03, 10.495], [5.427, 1.117, 14.261], [3.933, 4.186, 13.809], [9.028, 4.705, 13.068], [8.256, 9.487, 16.233], [5.248, 4.432, 11.856], [9.392, 2.458, 13.226], [9.11, 4.923, 15.304], [2.115, 8.339, 9.887], [1.323, 9.509, 11.965], [8.697, 8.753, 13.984], [2.892, 4.433, 16.193], [2.015, 1.932, 17.214], [3.139, 1.269, 12.455], [3.259, 4.838, 11.06], [5.681, 5.497, 15.306], [7.083, 8.43, 12.522]]}, "notes_on_the_results": {"known_limit": "Where our DFT code holds a lanthanide's 4f shell in the core, it uses pslibrary's PAW files with an added f projector. That projector was set by agreement with VASP, so a repeat in VASP isn't wholly independent. "}, "run_times": ["melt and quench of 2 cells with the learned potential PET-MAD, 64 runs (165 atoms): 2,588 to 6,067 s each on 4 vCPUs (AMD EPYC, Intel Xeon).", "r²SCAN relaxation in our DFT code, 128 runs (165 atoms): 529 to 2,604 s each on 16 vCPUs (AMD EPYC, Intel Xeon).", "HSE06 single point in our DFT code, 4 runs (165 atoms): 817 to 1,322 s each on 16 vCPUs (AMD EPYC, Intel Xeon)."]}